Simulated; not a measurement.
{"formula": "BiTeI", "space_group": "P3m1", "property": "an insulator's quasiparticle gap, with spin–orbit coupling", "method": {"name": "G₀W₀ with spin–orbit coupling, starting from the crystal as relaxed in r²SCAN+rVV10", "program": "dft", "run_in": "G₀W₀ with spin–orbit coupling", "as_run": ["G₀W₀ from r²SCAN, by the DFT code, on the structure that r²SCAN+rVV10 relaxed in the DFT code, with the screening's full dependence on frequency and without phonons. Each band edge is then moved as spin–orbit coupling moves it in r²SCAN."], "by_quantity": ["band gap, least direct gap: G₀W₀ from r²SCAN, plus r²SCAN's shift by spin–orbit coupling"], "in_general": "One step of many-body perturbation theory corrects the band edges, usually r²SCAN's. With elements beyond Ni, each then moves as spin–orbit coupling moves it in r²SCAN. Excitons and phonons are left out. On 23 heavy-atom crystals it missed measured gaps by 0.2 eV on average and 0.9 at worst, mostly too wide. Beyond those, CsF's was 0.8 too narrow. Copper's filled d levels make gaps about 1 eV too narrow, probably partly because our basis is incomplete. The DFT code calculates the quasiparticle levels, and r²SCAN's with and without the coupling. Our own scripts extrapolate the first in plane waves and k-points, interpolate them onto the crystal's denser bands, and add the coupling's effect.", "caveats": ["No parameter was fitted to measurement, but r²SCAN is G₀W₀'s usual start here because it came nearest to measured gaps in tests, which may have included this crystal.", "It is sometimes given in P3, a subgroup of this structure's P3m1."]}, "notes": ["G₀W₀ from r²SCAN, by the DFT code, on the structure that r²SCAN+rVV10 relaxed in the DFT code, with the screening's full dependence on frequency and without phonons. Each band edge is then moved as spin–orbit coupling moves it in r²SCAN."], "caution": "Some of these results are doubtful; see the notes after them.", "structure": {"cell": {"a": 4.357, "c": 7.012}, "sites": [["Bi", "1a", 0, 0, 0], ["Te", "1b", "1/3", "2/3", 0.2426], ["I", "1c", "2/3", "1/3", 0.7005]], "relaxed_in": "r²SCAN+rVV10", "starting_structure": "a calculated one from the Materials Project"}, "values": {"band_gap_by_G₀W₀_plus_r²SCAN's_shift_by_spin–orbit_coupling_in_eV": 0.72, "least_direct_gap_by_G₀W₀_plus_r²SCAN's_shift_by_spin–orbit_coupling_in_eV": 0.75, "excess_of_the_least_direct_gap_over_the_band_gap_by_G₀W₀_plus_r²SCAN's_shift_by_spin–orbit_coupling_in_eV": 0.02}, "notes_on_the_results": {"notes": ["Band gap in G₀W₀, with spin–orbit coupling: 0.72 eV, indirect, from a point near k = (0.03, 0.03, 0.5) to a point near k = (0.03, 0, 0.5). At their nearest, the two edges' k-points lie 0.04 Å⁻¹ apart. The least direct gap is 0.75 eV, at a point near k = (0.03, 0, 0.5). Here k is in the reciprocal axes of the conventional cell. Without the coupling the band gap is 1.85 eV. The steps and the error that follow are of that gap.", "In r²SCAN without rVV10, G₀W₀'s two edge states lie 1.49 eV apart. With bare exact exchange in place of r²SCAN's exchange and correlation they would lie 5.6 eV apart, so screening takes back 3.7 eV. The quasiparticles' weights Z are 0.77 at the top and 0.78 at the bottom.", "Convergence: 144 k-points, with the screening and the empty bands cut off at 100 eV, give an unconverged 1.80 eV. Extrapolating the mesh, from 72 and 144 points, changes that by +0.01 eV. Extrapolating the basis, by runs with harder PAW files and cutoffs of up to 260 eV on a coarser mesh, and by a remainder that is fitted to higher cutoffs in small cells, changes it by +0.05 eV. An edge lies between the mesh's points, where the correction is interpolated. The numerical error is about ±0.05 eV, mostly from the basis.", "With the coupling, r²SCAN's least direct gap is 0.38 eV. Its bands are taken not to be inverted, since the states on the gap's two sides don't exchange their weights on the elements."], "on_the_method": {"caveats": ["An edge lies between the mesh's points, where the correction is interpolated. The numerical error is about ±0.05 eV, mostly from the basis."], "uncertainty_of_the_calculation": {"band gap": "0.05 eV"}}}, "run_times": {"this_calculation": ["G₀W₀@r²SCAN quasiparticle energies with their ground state, 5 runs (3 atoms): from 27 s (2×2×2 k-mesh, 286 bands, 100 eV screening cutoff) to 8.0 min (72 k-points, 286 bands, 100 eV screening cutoff) on 4 vCPUs (Intel Xeon), summing to 19 min.", "G₀W₀@r²SCAN quasiparticle energies with their ground state (3 atoms, 144 k-points, 286 bands, 100 eV screening cutoff): 7.2 min on 16 vCPUs (Intel Xeon).", "r²SCAN+rVV10 single point with band energies, 2 runs (3 atoms, 108 k-points): 7 s (bands at 3 k-points) and 18 s (bands at 26 k-points) on 4 vCPUs (Intel Xeon).", "r²SCAN single point, 2 runs (3 atoms): 6 s (108 k-points) and 10 s (450 k-points) on 4 vCPUs (Intel Xeon).", "r²SCAN single point with band energies, 8 runs (3 atoms, 108 k-points): from 6 s (bands at 3 k-points) to 16 s (bands at 10 k-points) on 4 vCPUs (Intel Xeon), summing to 84 s.", "r²SCAN+SOC single point with band energies (3 atoms, 108 k-points, with a search for the band edges over many further k-points): 1.8 min on 16 vCPUs (Intel Xeon).", "r²SCAN+SOC single point with band energies (3 atoms, 108 k-points, bands at 8 k-points): 44 s on 4 vCPUs (Intel Xeon).", "Together these used 3.9 vCPU-hours."]}}